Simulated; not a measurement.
{"formula": "LaAgOS", "space_group": "P4/nmm", "property": "point defect", "of": {"defect": "Ag vacancy"}, "method": {"name": "HSE06 supercell at one k-point, with the atoms held where r²SCAN left them after a search in PBEsol, and corrected for its size", "program": "VASP 6.6.1, with our DFT code for the band gap and the permittivities, and pydefect 0.10.1 for the correction"}, "notes": ["Charges from +1 to −1 were calculated, in a supercell of 64 atoms whose images lie 11.5 Å apart. There, at one mean-value k-point, away from Γ, VASP relaxed eight defect structures with PBEsol, and then, with r²SCAN, the best at each charge that the defect held. A relaxation stops, often at its first step in the second functional, once it is predicted to gain under 4 meV more in the first or 8 meV in the second, and that gain is counted. One that runs out of steps may have up to 50 meV left. The size correction (after Kumagai and Oba) uses a static permittivity of 16 to 32 by axis.", "Only the nearest neighbours are listed, so longer bonds may be left out.", "A shallow level's depth isn't the hybrid's own, since the model takes its mass and permittivity from the study in r²SCAN.", "The remaining notes are on the crystal's structure and ground state.", "r²SCAN puts Cu's and Ag's filled d levels too high, so such a compound's gap is typically 0.6 to 1.1 eV too narrow, and can close."], "caution": "Some of these results are doubtful; see the notes after them.", "structure": {"origin_choice": 2, "cell": {"a": 4.069, "c": 9.1}, "sites": [["Ag", "2a", 0.75, 0.25, 0], ["La", "2c", 0.25, 0.25, 0.3646], ["O", "2b", 0.75, 0.25, 0.5], ["S", "2c", 0.25, 0.25, 0.8081]], "relaxed_in": "r²SCAN", "starting_structure": "a measured one from the Crystallography Open Database"}, "values": {"host_band_gap_eV": 2.38, "stable_charges": [0, -1], "transition_levels": [{"charges": "0/-1", "above_valence_band_eV": 0.02, "below_conduction_band_eV": 2.35, "kind": "shallow acceptor"}]}, "ground_state": {"method": "r²SCAN", "program": "our DFT code", "energy_above_hull_meV_per_atom": 0, "magnetic_order": "none"}, "notes_on_the_results": {"notes": ["The perfect crystal gains by a distortion that a defect or a carrier set off in another calculation, so it is probably unstable at 0 K, and these numbers are for the undistorted form.", "VASP then ran HSE06 on two of the defect's structures and on the perfect cell, with the atoms held. Those are the states that were stable in r²SCAN or might become so, and the hybrid hasn't tested any other charge. The valence-band top is the perfect cell's highest level, moved by r²SCAN's step from its k-point to the true top, and the gap of 2.4 eV is HSE06's by our DFT code.", "As the Fermi level rises through the gap, the defect's charge goes from 0 to −1. (0/−1) is shallow: no deeper state of its hole was found, and a hydrogen-like model with a calculated band mass of 0.96 free-electron masses binds it by roughly 0.021 eV. No positive state was found to be stable in the gap.", "Counting from the valence-band top, the study from r²SCAN's energies, in the same gap, has (0/−1) shallow, about 0.021 eV from the valence-band top by a hydrogen-like model.", "At a charge of −1, one Ag atom nearby moves 1.4 Å, to lie between two empty sites, and then has 2 S at 2.38 Å.", "In HSE06 some of the charge is in a band at a charge of 0, so that state is left out.", "These further numbers aren't settled. A state at a charge of 0 isn't counted, since some of the charge is in a band. If it is counted, then by HSE06's own states, at 0 and −1, (0/−1) lies 0.13 eV above the valence-band top. The energy of so spread a hole depends on the cell. At its one k-point, the perfect crystal's highest filled level lies 0.12 eV below the valence-band top, and the hole gains up to 0.11 eV by exchange with itself."], "on_the_method": {"known_error": "This sort of defect wasn't checked systematically, but donors' levels deeper than 0.1 eV were 0.3 eV from measured ones on average, and anion vacancies' 0.5 eV."}}, "run_times": {"this_property": ["Our DFT code, r²SCAN single point (8 atoms, 64 k-points): 6 s on 4 vCPUs (AMD EPYC).", "Our DFT code, HSE06 single point (8 atoms, 64 k-points): 19 s on 16 vCPUs (AMD EPYC).", "Our DFT code, r²SCAN single point with band energies (8 atoms, 128 k-points, bands at 4 k-points): 9 s on 4 vCPUs (AMD EPYC).", "Our DFT code, r²SCAN DFPT Γ-point phonons, permittivity and Born charges with their ground state (8 atoms, 100 k-points, further k-points of its own for the field's response): 22 s on 16 vCPUs (AMD EPYC).", "pydefect, finite-size charge corrections, 8 runs: 2 to 3 s each on 4 vCPUs, summing to 17 s.", "Its runs, timed or not, include those on the perfect crystal, and the semilocal search for the defect's structures."]}}